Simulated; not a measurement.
{"title": "The residual resistivity of Ni2Al3 (D513) with Al on sites of Ni, 12.0 for each 100 of all its sites, which is 30% of its Ni sites", "composition, at.%": {"Al": 72.0, "Ni": 28.0}, "the perfect crystal": "Ni2Al3 (D513), P-3m1 (164)", "series": ["The residual resistivity of Ni2Al3 (D513) with Al on sites of Ni", "The residual resistivity of Ni2Al3 (D513) with defects, about 12 for each 100 of all the crystal's sites", "The residual resistivity of aluminides with Al on sites of the other element, about 12 for each 100 of all the crystal's sites"], "method": "The Kubo–Greenwood formula, summed by our own script on the levels and velocities of plane-wave PAW DFT in VASP 6.6.1, in r²SCAN, PBEsol and LDA, all on structures that PBEsol relaxed at 400 eV on 2×2×2 k-points. Each method has one self-consistent run on each cell, on 8 other inequivalent k-points, at 400 eV, with a Gaussian smearing of 0.1 eV and the PBE PAW datasets Al and Ni. These cells have no spin, since PBEsol, begun with parallel moments, had kept none over 0.15 μB by the end of its relaxation, though its iterations can lose weak ones. A periodic cell conducts perfectly by itself, so each one's conductivity, as a mean over directions, was summed with an added scattering rate η of 0.1 to 0.5 eV (a Lorentzian's half width), and fitted to 1/(ρ + aη) + cη. The result is the cells' mean ρ, and the extrapolation is our own. The atoms are at rest, so it leaves out phonons, as well as grain boundaries, surfaces, spin–orbit coupling and localisation beyond the cell.", "structures found by": "Three supercells of different shapes each had 120 Al and 80 Ni sites. In each, 24 random Ni atoms were replaced by Al. Each cell was shaken and relaxed on the learned potential PET-MAD, and PBEsol then relaxed its atoms and its cell. The disorder is frozen in, and wasn't annealed. We didn't calculate whether the crystal would hold so much, or would hold it in this form, so a real film may instead have other defects, clusters or a second phase.", "our tests": "We compared about 680 of our results with about 3 defects for each 100 sites, in PBEsol, with the dilute limit by another method and program, which they needn't match exactly. In hosts with ample carriers, about 530 defects with no spin gave a median of 0.99 times that limit, with four fifths between 0.78 and 1.22 times, and all between 0.3 and 2.5. Another 70 weak scatterers, whose limit is under 5 µΩ·cm, gave 0.8 to 2.3 times, and 34 that were run with spin 0.2 to 1.9. In semimetals and other hosts with few carriers, 46 gave 0.1 to 3.3 times. That leaves out the cases that we call unresolved and ten whose guests lay in another place, and no larger amount was compared. The functionals share these errors, so their spread is no bound on them.", "lab check": "This method narrowly passed its lab check on crystals. r²SCAN (or PBEsol, for three with moments) was off by a factor of 1.32 on average, where our limit for passing is 1.35, against the measured residual resistivities of 21 crystals with 2 to 26% of vacancies or solutes. It gave 0.6 to 1.3 times the measured value, but 3.5 times for one nitride whose perfect crystal is unstable. It put in the right order all ten pairs that differ only in amount, and whose measured values differ by over 20%. None had interstitials or exchanged atoms, and none was of NiAl, TiN, Ru, Mo, Rh or Ir.", "doubts": ["Some of these results are doubtful; see the notes after them."], "results": {"r²SCAN": {"the residual resistivity, in µΩ·cm": 80.8, "the same from each cell alone, µΩ·cm": [78.0, 81.9, 82.4], "the same from η of 0.2 to 0.6 eV, µΩ·cm": 84.6, "the same for the perfect crystal, which should give zero, µΩ·cm": 0.9, "states at the Fermi level, per eV and atom": 0.3, "the perfect crystal's states there": 0.25}, "PBEsol": {"the residual resistivity, in µΩ·cm": 72.0, "the same from each cell alone, µΩ·cm": [68.1, 74.5, 73.4], "the same from η of 0.2 to 0.6 eV, µΩ·cm": 75.5, "the same for the perfect crystal, which should give zero, µΩ·cm": 1.0, "states at the Fermi level, per eV and atom": 0.33, "the perfect crystal's states there": 0.28}, "LDA": {"the residual resistivity, in µΩ·cm": 71.0, "the same from each cell alone, µΩ·cm": [67.2, 73.3, 72.6], "the same from η of 0.2 to 0.6 eV, µΩ·cm": 74.5, "the same for the perfect crystal, which should give zero, µΩ·cm": 1.0, "states at the Fermi level, per eV and atom": 0.33, "the perfect crystal's states there": 0.28}}, "the methods' range, as % of their mean": 13, "the resistivity over the number of defects for each 100 of all the sites, µΩ·cm": {"r²SCAN": 6.7, "PBEsol": 6.0, "LDA": 5.9}, "each element's rough share of the states at the Fermi level within the atoms' spheres, in r²SCAN, %": {"Al": 31, "Ni": 69}, "the relaxed cells, in PBEsol": {"density, g/cm³": 4.09, "the perfect crystal's density, g/cm³": 4.89, "swelling over the perfect crystal with as many sites, % by volume (unsure by 0.5 points or more)": 8.3, "the largest principal strain of any cell against the perfect crystal, at equal volumes, % (unsure by up to 2 points)": 0.7, "rms move of the atoms from their sites, Å": 0.34, "shortest and typical distance from an atom of the first element to the nearest of the second, Å": {"Ni–Ni": [2.62, 2.77], "Ni–Al": [2.3, 2.39], "Al–Al": [2.48, 2.62]}}, "the first cell": {"vectors, Å": [[-6.153, 10.706, 4.954], [12.392, 7.172, 0.032], [-2.088, 3.558, -14.885]], "atoms, Å": [["Al", 4.08, 21.39, -9.9], ["Al", -2.19, 5.88, -11.89], ["Al", 0.0, 4.69, -13.09], ["Al", -0.02, 4.78, -10.55], ["Al", 10.2, 10.52, -9.91], ["Al", -1.94, 6.04, -6.73], ["Al", 0.02, 4.59, -7.98], ["Al", -2.17, 5.88, -9.26], ["Al", -1.95, 3.37, -4.95], ["Al", -2.01, 6.02, -1.61], ["Al", 0.23, 4.69, -3.14], ["Al", -1.89, 5.91, -4.17], ["Al", -1.91, 3.62, -0.18], ["Al", -4.27, 9.64, -11.7], ["Al", -0.08, 4.77, 1.61], ["Al", -2.23, 8.24, -10.65], ["Al", 7.98, 14.26, -9.88], ["Al", -3.94, 9.62, -6.72], ["Al", -1.9, 8.45, -8.04], ["Al", -4.0, 7.26, -4.71], ["Al", -4.08, 9.54, -1.73], ["Al", -2.0, 8.5, -3.14], ["Al", -4.09, 7.17, 0.0], ["Al", -4.03, 9.38, 3.17], ["Al", -2.05, 8.32, 1.69], ["Al", -6.15, 10.76, -9.87], ["Al", -6.14, 12.92, -6.77], ["Al", -4.11, 11.91, -8.21], ["Al", -6.13, 10.85, -4.84], ["Al", 0.03, 2.25, -6.71], ["Al", -4.11, 11.88, -3.25], ["Al", -6.11, 10.69, -0.05], ["Al", -0.07, 2.4, -1.81], ["Al", -4.05, 11.87, 1.63], ["Al", -4.06, 11.91, 4.22], ["Al", 1.94, 3.47, -4.94], ["Al", 2.08, 6.0, -1.65], ["Al", 3.97, 4.74, -3.04], ["Al", 2.05, 3.7, 0.12], ["Al", -0.18, 9.39, -11.73], ["Al", 1.98, 8.32, -13.13], ["Al", 0.08, 7.31, -9.73], ["Al", 0.09, 9.59, -6.57], ["Al", 2.08, 8.06, -8.0], ["Al", 0.63, 9.94, -9.19], ["Al", 0.17, 7.21, -5.07], ["Al", 0.02, 9.53, -1.68], ["Al", 1.89, 8.24, -3.14], ["Al", -0.02, 7.14, -0.03], ["Al", -0.17, 9.54, 3.18], ["Al", 1.88, 8.28, 1.65], ["Al", -0.08, 12.0, -10.65], ["Al", -2.11, 10.74, -9.78], ["Al", -2.2, 13.11, -6.66], ["Al", -0.17, 12.11, -7.93], ["Al", -2.07, 10.69, -4.94], ["Al", -2.09, 12.88, -1.78], ["Al", -0.11, 11.8, -3.19], ["Al", -2.07, 10.69, -0.03], ["Al", -1.88, 13.17, 3.21], ["Al", -0.15, 11.76, 1.73], ["Al", -4.02, 14.18, -9.84], ["Al", 2.15, 6.0, -11.7], ["Al", -2.15, 15.37, -8.23], ["Al", -4.03, 14.18, -4.9], ["Al", 1.97, 5.82, -6.66], ["Al", -2.19, 15.33, -3.28], ["Al", 4.19, 4.62, -5.65], ["Al", 3.92, 7.07, -14.61], ["Al", 4.3, 9.21, -11.76], ["Al", 6.37, 8.35, -13.05], ["Al", 3.97, 7.17, -9.92], ["Al", 3.99, 9.5, -6.79], ["Al", 6.09, 8.51, -8.24], ["Al", 3.47, 9.92, -9.4], ["Al", 6.22, 8.42, -5.64], ["Al", 4.01, 7.1, -4.96], ["Al", 4.06, 9.3, -1.66], ["Al", 6.31, 8.45, -2.98], ["Al", 4.07, 9.55, -4.17], ["Al", 4.1, 7.19, 0.18], ["Al", 1.71, 13.31, -11.98], ["Al", 4.06, 11.83, -13.14], ["Al", 4.1, 12.6, -10.65], ["Al", 2.13, 10.75, -11.59], ["Al", 2.13, 12.78, -6.61], ["Al", 4.33, 11.79, -7.99], ["Al", 2.03, 12.74, -9.19], ["Al", 1.92, 10.79, -4.8], ["Al", 1.82, 13.01, -1.85], ["Al", 4.08, 12.16, -3.23], ["Al", 4.03, 11.95, -0.74], ["Al", 1.93, 10.67, 0.18], ["Al", 1.95, 12.94, 3.07], ["Al", 4.28, 12.08, 1.82], ["Al", 2.82, 15.09, -10.54], ["Al", 0.01, 14.49, -9.88], ["Al", -0.32, 16.76, -6.93], ["Al", 1.82, 15.81, -8.28], ["Al", 2.08, 15.4, -5.81], ["Al", -0.12, 14.11, -4.98], ["Al", 6.17, 5.99, -6.79], ["Al", 2.32, 15.46, -3.23], ["Al", 0.03, 16.66, -4.37], ["Al", 2.13, 15.46, -0.72], ["Al", 0.11, 14.07, 0.33], ["Al", 5.97, 6.09, -1.58], ["Al", 2.3, 15.42, 1.82], ["Al", 6.24, 5.98, -4.11], ["Al", 2.01, 15.38, 4.28], ["Al", 8.43, 7.28, -4.75], ["Al", 8.44, 9.53, -1.88], ["Al", 10.47, 8.29, -3.22], ["Al", 8.28, 7.13, 0.0], ["Al", 6.44, 12.87, -11.71], ["Al", 8.36, 11.74, -13.18], ["Al", 8.34, 9.59, 0.67], ["Al", 6.14, 10.63, -10.09], ["Al", 6.15, 13.09, -6.69], ["Al", 7.95, 11.76, -8.24], ["Al", 8.31, 11.92, -5.68], ["Al", 6.2, 10.9, -4.52], ["Al", 6.32, 13.23, -1.75], ["Al", 8.32, 11.94, -3.03], ["Al", 6.22, 10.77, -0.14], ["Al", 6.28, 13.46, 3.07], ["Al", 8.28, 12.06, 1.77], ["Al", 5.48, 15.07, -10.62], ["Al", 4.04, 14.41, -8.06], ["Al", 4.19, 16.91, -6.81], ["Al", 6.42, 15.69, -8.21], ["Al", 6.25, 15.56, -5.65], ["Al", 4.19, 14.15, -4.99], ["Al", 4.31, 16.74, -1.77], ["Al", 6.28, 15.57, -3.09], ["Al", 4.38, 14.39, 0.24], ["Al", 4.29, 16.73, 3.22], ["Al", 6.32, 15.7, 1.71], ["Al", 2.22, 17.87, -9.93], ["Al", 8.31, 9.47, -11.64], ["Al", 4.17, 19.17, -8.23], ["Al", 2.25, 17.95, -4.94], ["Al", 8.45, 9.39, -6.8], ["Al", 4.25, 19.02, -3.26], ["Ni", 0.08, 2.32, 0.61], ["Ni", -0.07, 4.81, -5.56], ["Ni", 0.05, 4.78, -0.78], ["Ni", -2.07, 5.93, 0.77], ["Ni", -3.96, 9.42, -9.23], ["Ni", -1.99, 8.27, -5.61], ["Ni", -4.16, 9.55, -4.27], ["Ni", -2.06, 8.33, -0.73], ["Ni", -4.07, 9.53, 0.71], ["Ni", -4.14, 11.86, -10.65], ["Ni", -6.17, 13.17, -9.26], ["Ni", -4.11, 11.88, -5.73], ["Ni", -6.2, 13.2, -4.29], ["Ni", -4.1, 11.88, -0.77], ["Ni", 0.02, 2.3, -4.22], ["Ni", 2.12, 5.87, -4.23], ["Ni", 4.11, 4.8, -0.64], ["Ni", 2.03, 5.99, 0.77], ["Ni", 2.01, 8.45, -10.66], ["Ni", 2.16, 8.42, -5.59], ["Ni", 0.0, 9.49, -4.16], ["Ni", 2.05, 8.31, -0.71], ["Ni", -0.07, 9.5, 0.73], ["Ni", -1.96, 13.08, -9.23], ["Ni", -0.05, 11.86, -5.6], ["Ni", -2.08, 13.02, -4.2], ["Ni", -0.01, 11.87, -0.71], ["Ni", -2.05, 13.18, 0.69], ["Ni", -2.08, 15.46, -10.7], ["Ni", 1.9, 5.86, -14.18], ["Ni", -2.03, 15.5, -5.71], ["Ni", 1.95, 5.86, -9.18], ["Ni", 6.27, 5.91, 0.76], ["Ni", 6.23, 8.16, -10.62], ["Ni", 6.28, 8.41, -0.61], ["Ni", 4.13, 9.77, 0.6], ["Ni", 4.17, 11.67, -5.55], ["Ni", 2.06, 13.23, -4.27], ["Ni", 2.29, 13.15, 0.61], ["Ni", -0.05, 16.84, -9.34], ["Ni", 8.2, 9.67, -4.35], ["Ni", 10.29, 8.39, -0.72], ["Ni", 8.35, 11.88, -10.64], ["Ni", 6.02, 13.1, -9.16], ["Ni", 6.36, 13.24, -4.26], ["Ni", 8.31, 11.85, -0.64], ["Ni", 6.28, 13.09, 0.67], ["Ni", 4.23, 16.66, -9.2], ["Ni", 4.24, 16.6, -4.37], ["Ni", 6.27, 15.52, -0.71], ["Ni", 4.17, 16.69, 0.74], ["Ni", 4.19, 19.1, -10.67], ["Ni", 8.21, 9.5, -14.17], ["Ni", 4.23, 19.03, -5.74], ["Ni", 8.14, 9.51, -9.17], ["Ni", 10.39, 8.29, -5.73]]}, "notes_on_the_results": {"doubts": ["In the relaxation up to 12 of a cell's atoms on sites moved by over 0.6 Å, so many of its defects may have changed their form, and the name says only how they began."]}, "run_times": ["relaxations with the learned potential PET-MAD, and not DFT, 4 runs (200 atoms): 23 to 174 s each on 4 vCPUs (AMD EPYC, Intel Xeon).", "PBEsol test for moments, in VASP, 4 runs (200 atoms): 827 to 1,350 s each on 32 vCPUs (AMD EPYC, Intel Xeon).", "PBEsol relaxation, in VASP, 10 runs (200 atoms): 374 to 3,668 s each on 32 vCPUs (AMD EPYC, Intel Xeon).", "r²SCAN single point with optical matrix elements, in VASP, 6 runs (200 atoms): 1,495 to 4,088 s each on 32 vCPUs (AMD EPYC, Intel Xeon).", "PBEsol single point with optical matrix elements, in VASP, 6 runs (200 atoms): 1,197 to 2,017 s each on 32 vCPUs (AMD EPYC, Intel Xeon).", "LDA single point with optical matrix elements, in VASP, 6 runs (200 atoms): 1,010 to 1,586 s each on 32 vCPUs (AMD EPYC, Intel Xeon)."]}